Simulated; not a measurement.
{"formula": "Y6Sn2SbTe3", "space_group": "C2/m", "property": "Mössbauer parameters", "of": {"nucleus": "119Sn"}, "method": {"name": "r²SCAN+rVV10", "program": "dft", "known_error": "In our tests its isomer shifts missed 27 measured ones by 0.12 mm/s on average, and its splittings were typically a quarter off, and too large for tin(II)."}, "notes": ["The parameters are for atoms at rest. Velocities are for the γ ray of 23.87 keV. The splitting has the sign of eQVzz, for the excited level's tabulated quadrupole moment Q of −132 mb (Stone, IAEA, INDC(NDS)-0833, 2021).", "The isomer shift is against CaSnO₃ or SnO₂, from the density at the nucleus by a straight line that is fitted to the measured shifts of 27 sites. How well it ranks similar crystals hasn't been tested.", "Spin–orbit coupling is left out, which can move the gradients at and beside Sn, Sb and Te. In our tests it moved some heavy elements' by next to nothing, and Bi's in Bi₂Se₃ by over half."], "structure": {"cell": {"a": 19.094, "b": 4.375, "c": 8.763, "beta": 103.32}, "sites": [["Y", "4i", 0.1649, 0, 0.0936], ["Y", "4i", 0.1699, 0, 0.575], ["Y", "4i", 0.4953, 0, 0.7547], ["Sn", "4i", 0.3334, 0, 0.6672], ["Sb", "2a", 0, 0, 0], ["Te", "2c", 0, 0, 0.5], ["Te", "4i", 0.3347, 0, 0.1663]], "relaxed_in": "r²SCAN+rVV10", "starting_structure": "a calculated one from the Alexandria database"}, "values": {"sites": {"Sn": {"isomer_shift_mm_per_s": 1.86, "quadrupole_splitting_mm_per_s": -0.09, "Vzz_1e21_V_per_m2": 1.12, "asymmetry": 0.16, "Vzz_axis": "at 58° to its shortest bond (to Y)"}}}, "ground_state": {"method": "r²SCAN+rVV10", "program": "dft", "energy_above_hull_meV_per_atom": 0, "magnetic_order": "none"}, "notes_on_the_results": {"notes": ["At Sn, a coarser mesh of k-points changes the quadrupole splitting by 0.01 mm/s.", "By Löwdin's projections, Sn's valence shell holds 1.38 s and 3.42 p electrons, of which the p orbital along the axis of Vzz holds 1.16 electrons, and the two across it 1.13 each on average. These counts move charge from anions to cations, so they compare only between sites with like neighbours, and to about 0.03 electron. In our tests an imbalance of under 0.2 electron followed the gradient poorly. In a few test crystals an s electron was worth about +3.6 mm/s of shift, and a p electron −0.4."]}, "run_times": {"this_property": ["r²SCAN+rVV10 single point with electric field gradients, 2 runs (12 atoms): 20 s (288 k-points) and 28 s (600 k-points) on 16 vCPUs (AMD EPYC).", "r²SCAN+rVV10 single point (12 atoms, 288 k-points): 26 s on 16 vCPUs (AMD EPYC).", "Together these used 20 vCPU-minutes."]}}